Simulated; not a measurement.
{"material": "amorphous Si₀.₇Zr₀.₃O₂ on monolayer MoS₂", "family": "amorphous insulators on monolayer channels", "design": {"channel": "MoS2", "host": "Si", "guest": "Zr", "share": 0.3, "nitrogen": 0}, "what": "one periodic stack of amorphous Si₀.₇Zr₀.₃O₂ and monolayer MoS₂, with two interfaces", "formula": "Mo12Zr12H8O84S24Si28", "method": "A stack is periodic, with one perfect trigonal prismatic sheet of 12 formula units between the two faces of a film of the insulator. The film was melted and quenched alone by the learned potential PET-MAD, with every mass set to 25 u, and four hydrogens on each face, which extra anions balance (two H₂O in an oxide). Restraints kept it within 21 Å, the anions apart, and each hydrogen on an anion near its face. That potential, with D3's dispersion, laid the sheet on the film and set the stack's height. Then r²SCAN+rVV10 relaxed its atoms for up to about eight steps at Γ, and r²SCAN at one other k-point lined up the sheet and the film's middle by the potentials at their atoms. The insulator's edges are medians over 6 cells of the glass alone, which PET-MAD quenched and r²SCAN relaxed. They are from PBE0 with 1/ε∞ of exact exchange, in one snapshot of PET-MAD's zero-point and 300 K vibrations. The sheet is cut from the 2H crystal, as r²SCAN+rVV10 relaxes that. Its edges are the free sheet's in HSE06, each moved as spin–orbit coupling moves r²SCAN's. The code is our DFT code, but for the crystal, the spin–orbit shifts and the glass's ε∞, which are VASP's.", "check_against_measurements": {"summary": "This method failed its check, against 20 barriers for holes by photoemission on MoS₂ and WS₂ of one or more layers. A change of insulator was 1.31 eV off (root mean square), where 0.5 was allowed and predicting no change gives 1.28. The values were 1.0 eV off, and the worst, one each of TiO₂ and ZnO, 2.5 eV. Three changes of channel on silica were 0.95 eV off, against 0.57. Six conduction edges by internal photoemission were from 0.4 eV too low to 1.4 eV too high. These figures are from before hydrogen was tethered to the anions in the melt. The channel's gap, which the barrier for electrons subtracts, is unchecked, as are the density, the permittivity and the bonds.", "properties": {}}, "caveats": ["The barriers rest on the dipoles of the film's faces, which the potential and the assumed amount of hydrogen set, and the standard errors leave that out. The potential feels no long-range field, and nothing keeps a film unpolarised. So a stack's barriers are for the film's middle, between faces whose own can differ by 2 eV. An insulator that is grown on a sheet may meet it quite differently, and its screening of the sheet's gap isn't included.", "A stack has a gap if r²SCAN gives it over 0.3 eV at its one k-point. The others are averaged in, and the mean is unsound if they are the majority.", "By our own rule, a cell is partly crystallised if its cations' strongest Bragg peak is over half a perfect crystal's. Glassy ones have 0.15 to 0.4 of it, and some lie between.", "The hybrid's gaps of these glasses can miss those of real films by about 2 eV either way. Silica's is 9.9 eV against a measured 8.9 (Afanas'ev and Stesmans, 2000).", "The quick quench leaves defects in some films, such as molecules of water, or silicon with under four anions."], "against_photoemission": "This very pair wasn't compared. In the check's SiO₂ on monolayer MoS₂, the insulator's conduction edge over the channel's valence edge is 1.41 eV above one group's measured value. In the check's SiO₂ on multilayer MoS₂, the insulator's conduction edge over the channel's valence edge is 0.97 eV above one group's measured value. This design may miss by another amount.", "this_stack": {"electron_barrier_ev": 2.655, "hole_barrier_ev": 3.45, "r2scan_gap_at_one_k_point_ev": 2.126}, "mean_of_all_stacks": {"electron_barrier_ev": 2.705, "hole_barrier_ev": 3.397, "percent_with_a_gap": 100.0}, "partly_crystallised": false, "strongest_bragg_peak_of_the_cations": 0.179, "closest_pair_across_without_hydrogen": {"atoms": "S–O", "angstrom": 2.97}, "hydrogens_on_no_anion": 0, "oxygens_with_two_or_more_hydrogens": 0, "silicons_with_under_four_anions": 0, "quench_ps": 13.8, "structure_from_learned_potential": {"lattice_angstrom": [[11.0, 0.0, 0.0], [-5.5, 9.526, 0.0], [0.0, 0.0, 27.615]], "sites_fractional": [["Mo", 0.1666, 0.6695, 0.0514], ["S", 0.8319, 0.3352, 0.9954], ["S", 0.8334, 0.337, 0.1078], ["Mo", 0.3324, 0.002, 0.0519], ["S", 0.9999, 0.6695, 0.9951], ["S", 0.9995, 0.6691, 0.1077], ["Mo", 0.1662, 0.1689, 0.0514], ["S", 0.8332, 0.8361, 0.9956], ["S", 0.832, 0.8347, 0.1077], ["Mo", 0.3338, 0.5029, 0.0507], ["S", 0.9987, 0.1685, 0.9953], ["S", 0.0001, 0.1702, 0.1078], ["Mo", 0.4993, 0.8357, 0.052], ["S", 0.1662, 0.5029, 0.995], ["S", 0.1684, 0.5028, 0.107], ["Mo", 0.4986, 0.3353, 0.051], ["S", 0.1667, 0.0023, 0.9954], ["S", 0.1661, 0.0029, 0.1079], ["Mo", 0.6651, 0.6693, 0.0511], ["S", 0.3322, 0.3352, 0.9946], ["S", 0.3329, 0.3368, 0.1073], ["Mo", 0.8324, 0.0023, 0.0519], ["S", 0.4999, 0.6707, 0.9948], ["S", 0.4988, 0.6681, 0.1076], ["Mo", 0.6662, 0.1693, 0.0522], ["S", 0.3337, 0.8366, 0.9955], ["S", 0.3321, 0.8356, 0.1082], ["Mo", 0.8326, 0.5026, 0.0513], ["S", 0.4993, 0.1674, 0.9958], ["S", 0.499, 0.17, 0.1078], ["Mo", 0.9998, 0.8358, 0.0516], ["S", 0.6663, 0.503, 0.9949], ["S", 0.6642, 0.5025, 0.1064], ["Mo", 0.9996, 0.3361, 0.0514], ["S", 0.6657, 0.0034, 0.9962], ["S", 0.6662, 0.0027, 0.1085], ["O", 0.9522, 0.2019, 0.762], ["Si", 0.7352, 0.5272, 0.266], ["Si", 0.4349, 0.8621, 0.5468], ["O", 0.1204, 0.9511, 0.5318], ["O", 0.1993, 0.1022, 0.4545], ["Si", 0.2003, 0.5342, 0.3585], ["O", 0.1165, 0.3464, 0.6854], ["O", 0.7144, 0.7107, 0.5562], ["O", 0.6822, 0.3018, 0.396], ["O", 0.0211, 0.9368, 0.3857], ["Zr", 0.1363, 0.7915, 0.5079], ["O", 0.0373, 0.8274, 0.8207], ["O", 0.549, 0.008, 0.3688], ["O", 0.3288, 0.8228, 0.5021], ["O", 0.7105, 0.0374, 0.8177], ["O", 0.2466, 0.9421, 0.3289], ["O", 0.0796, 0.177, 0.5234], ["O", 0.3164, 0.3532, 0.6286], ["Zr", 0.721, 0.171, 0.7694], ["O", 0.0285, 0.4983, 0.2001], ["O", 0.6312, 0.2562, 0.8053], ["O", 0.0452, 0.6493, 0.5588], ["Zr", 0.6903, 0.9722, 0.3263], ["O", 0.3314, 0.5116, 0.3426], ["Zr", 0.8626, 0.8157, 0.3417], ["O", 0.1285, 0.5426, 0.3077], ["Si", 0.9953, 0.6346, 0.6141], ["O", 0.7966, 0.9707, 0.4798], ["O", 0.7747, 0.5224, 0.2086], ["Si", 0.1796, 0.1097, 0.5123], ["O", 0.8688, 0.2711, 0.4522], ["Si", 0.6351, 0.196, 0.5426], ["Si", 0.0404, 0.0982, 0.2639], ["O", 0.3297, 0.2068, 0.5378], ["O", 0.653, 0.9866, 0.6514], ["O", 0.6678, 0.6156, 0.7438], ["Si", 0.7127, 0.7725, 0.76], ["O", 0.2885, 0.8469, 0.7996], ["O", 0.9923, 0.0452, 0.8274], ["O", 0.4806, 0.8226, 0.8553], ["O", 0.3422, 0.557, 0.2363], ["Zr", 0.5391, 0.4582, 0.7032], ["O", 0.9838, 0.0016, 0.2141], ["O", 0.2237, 0.7956, 0.8814], ["O", 0.065, 0.2538, 0.2548], ["O", 0.9228, 0.0138, 0.3058], ["Si", 0.7545, 0.3348, 0.447], ["O", 0.0556, 0.7286, 0.4442], ["O", 0.586, 0.2705, 0.5841], ["Si", 0.5542, 0.9063, 0.6995], ["O", 0.7395, 0.856, 0.392], ["O", 0.7319, 0.9252, 0.8978], ["Si", 0.2831, 0.7253, 0.6414], ["O", 0.8308, 0.1798, 0.3603], ["Si", 0.3753, 0.8843, 0.8517], ["O", 0.8391, 0.7529, 0.4609], ["O", 0.3659, 0.1903, 0.8258], ["Si", 0.5097, 0.205, 0.8466], ["O", 0.9197, 0.0778, 0.6741], ["O", 0.3938, 0.7982, 0.6856], ["O", 0.9991, 0.2887, 0.8503], ["O", 0.2432, 0.1729, 0.3641], ["O", 0.6764, 0.0988, 0.2821], ["Zr", 0.7388, 0.2967, 0.6408], ["O", 0.5133, 0.7725, 0.552], ["Si", 0.7459, 0.8269, 0.4491], ["O", 0.8942, 0.7009, 0.6202], ["O", 0.6321, 0.8379, 0.7291], ["Zr", 0.1376, 0.4574, 0.2465], ["Zr", 0.6471, 0.2272, 0.3282], ["O", 0.1611, 0.0483, 0.7614], ["O", 0.5644, 0.0346, 0.7314], ["O", 0.039, 0.5928, 0.8186], ["Si", 0.9486, 0.2544, 0.4008], ["Si", 0.1362, 0.7593, 0.8288], ["Si", 0.8894, 0.6546, 0.4324], ["O", 0.9031, 0.4705, 0.6281], ["O", 0.1289, 0.7067, 0.6512], ["O", 0.8716, 0.6941, 0.2777], ["Si", 0.2862, 0.1044, 0.319], ["O", 0.8268, 0.5008, 0.4583], ["Si", 0.5698, 0.6764, 0.5276], ["Si", 0.0406, 0.2048, 0.8115], ["O", 0.0754, 0.4112, 0.3902], ["Zr", 0.4497, 0.3646, 0.5785], ["O", 0.8833, 0.8682, 0.7551], ["Zr", 0.4765, 0.618, 0.2914], ["O", 0.0248, 0.1666, 0.4159], ["O", 0.2627, 0.5703, 0.6308], ["O", 0.4662, 0.0481, 0.8659], ["O", 0.3947, 0.5207, 0.7007], ["O", 0.5456, 0.0278, 0.5434], ["O", 0.5922, 0.714, 0.4709], ["O", 0.5882, 0.5212, 0.274], ["O", 0.2623, 0.6824, 0.3866], ["Si", 0.9676, 0.223, 0.7022], ["O", 0.8438, 0.6467, 0.3768], ["O", 0.8394, 0.0241, 0.583], ["Si", 0.287, 0.2042, 0.7786], ["O", 0.2039, 0.2863, 0.7969], ["Si", 0.7931, 0.9745, 0.637], ["O", 0.7501, 0.8131, 0.6453], ["O", 0.465, 0.5112, 0.5356], ["O", 0.3973, 0.286, 0.7373], ["Si", 0.1207, 0.0946, 0.404], ["O", 0.673, 0.7773, 0.8164], ["O", 0.7908, 0.2353, 0.5618], ["Si", 0.6492, 0.8896, 0.8467], ["Si", 0.2723, 0.4489, 0.6615], ["Si", 0.0179, 0.9422, 0.7905], ["O", 0.6345, 0.3413, 0.6841], ["O", 0.7544, 0.4136, 0.2954], ["O", 0.6831, 0.7849, 0.304], ["O", 0.1887, 0.1029, 0.2741], ["O", 0.4542, 0.19, 0.3116], ["O", 0.6127, 0.5355, 0.6293], ["O", 0.3445, 0.832, 0.5961], ["Zr", 0.8849, 0.1311, 0.5221], ["Si", 0.7435, 0.6882, 0.6121], ["O", 0.575, 0.3173, 0.8901], ["O", 0.6388, 0.2552, 0.4897], ["Zr", 0.3618, 0.859, 0.3494], ["O", 0.4652, 0.8034, 0.3047], ["O", 0.8357, 0.253, 0.6991], ["H", 0.6984, 0.4605, 0.188], ["H", 0.9418, 0.5006, 0.2025], ["H", 0.901, 0.9963, 0.2005], ["H", 0.8993, 0.7484, 0.248], ["H", 0.5341, 0.2856, 0.9217], ["H", 0.7532, 0.8578, 0.9116], ["H", 0.064, 0.5307, 0.8348], ["H", 0.9595, 0.2418, 0.8806]]}, "structure_after_r2scan": {"lattice_angstrom": [[11.0, 0.0, 0.0], [-5.5, 9.526, 0.0], [0.0, 0.0, 27.615]], "sites_fractional": [["Mo", 0.1702, 0.6705, 0.0494], ["S", 0.8361, 0.3371, 0.9928], ["S", 0.8377, 0.3383, 0.106], ["Mo", 0.3362, 0.0036, 0.0498], ["S", 0.0039, 0.6709, 0.9928], ["S", 0.0036, 0.6705, 0.1061], ["Mo", 0.1696, 0.1703, 0.049], ["S", 0.8381, 0.8383, 0.993], ["S", 0.8361, 0.837, 0.1059], ["Mo", 0.3373, 0.5043, 0.0484], ["S", 0.0024, 0.1705, 0.9925], ["S", 0.0039, 0.1717, 0.1057], ["Mo", 0.5034, 0.8377, 0.0499], ["S", 0.1699, 0.5046, 0.9923], ["S", 0.1722, 0.5037, 0.1053], ["Mo", 0.5022, 0.3364, 0.0488], ["S", 0.1702, 0.0032, 0.9928], ["S", 0.1696, 0.0044, 0.1061], ["Mo", 0.6697, 0.6715, 0.0489], ["S", 0.3361, 0.3364, 0.992], ["S", 0.3362, 0.3374, 0.1054], ["Mo", 0.8365, 0.0045, 0.0495], ["S", 0.5039, 0.6728, 0.9923], ["S", 0.5029, 0.6698, 0.1057], ["Mo", 0.6701, 0.1714, 0.05], ["S", 0.3375, 0.8377, 0.9934], ["S", 0.3361, 0.8368, 0.1064], ["Mo", 0.8372, 0.5043, 0.0492], ["S", 0.5027, 0.1687, 0.9932], ["S", 0.5028, 0.1714, 0.1062], ["Mo", 0.0037, 0.8372, 0.0495], ["S", 0.6703, 0.5045, 0.9926], ["S", 0.668, 0.5035, 0.1045], ["Mo", 0.0037, 0.3379, 0.0491], ["S", 0.6693, 0.0054, 0.9937], ["S", 0.6703, 0.0045, 0.1065], ["O", 0.9467, 0.1987, 0.7633], ["Si", 0.7412, 0.5253, 0.265], ["Si", 0.4315, 0.8618, 0.548], ["O", 0.1192, 0.9468, 0.5344], ["O", 0.1956, 0.0955, 0.4564], ["Si", 0.2063, 0.5354, 0.3592], ["O", 0.1109, 0.343, 0.6868], ["O", 0.7106, 0.7083, 0.5567], ["O", 0.6858, 0.3023, 0.395], ["O", 0.0205, 0.9341, 0.387], ["Zr", 0.1331, 0.7865, 0.5091], ["O", 0.0363, 0.8288, 0.821], ["O", 0.5503, 0.0047, 0.3685], ["O", 0.3271, 0.8217, 0.5027], ["O", 0.7039, 0.0315, 0.8184], ["O", 0.2489, 0.9394, 0.3302], ["O", 0.0765, 0.1719, 0.525], ["O", 0.313, 0.3514, 0.6302], ["Zr", 0.7153, 0.1671, 0.7709], ["O", 0.0333, 0.496, 0.2013], ["O", 0.6258, 0.2537, 0.8064], ["O", 0.0403, 0.6432, 0.5599], ["Zr", 0.693, 0.9694, 0.3263], ["O", 0.3327, 0.507, 0.3417], ["Zr", 0.8639, 0.8122, 0.3422], ["O", 0.1406, 0.5578, 0.3088], ["Si", 0.9894, 0.6292, 0.6153], ["O", 0.7963, 0.9676, 0.4807], ["O", 0.7833, 0.524, 0.2079], ["Si", 0.1769, 0.1045, 0.5141], ["O", 0.8708, 0.2704, 0.452], ["Si", 0.6318, 0.1959, 0.5423], ["Si", 0.0444, 0.1018, 0.2662], ["O", 0.3276, 0.2052, 0.5391], ["O", 0.6469, 0.9828, 0.6519], ["O", 0.6609, 0.6108, 0.7446], ["Si", 0.7036, 0.7673, 0.761], ["O", 0.2925, 0.8546, 0.8024], ["O", 0.9867, 0.0423, 0.8285], ["O", 0.4774, 0.8253, 0.8606], ["O", 0.3482, 0.5581, 0.2365], ["Zr", 0.5317, 0.4552, 0.7033], ["O", 0.9917, 0.0155, 0.2146], ["O", 0.221, 0.802, 0.8837], ["O", 0.072, 0.2601, 0.2612], ["O", 0.9241, 0.012, 0.3069], ["Si", 0.755, 0.3317, 0.4465], ["O", 0.0534, 0.7242, 0.4453], ["O", 0.5873, 0.2771, 0.5828], ["Si", 0.5485, 0.9033, 0.7001], ["O", 0.7405, 0.853, 0.3927], ["O", 0.7239, 0.9111, 0.8997], ["Si", 0.2764, 0.7214, 0.6424], ["O", 0.8314, 0.176, 0.3608], ["Si", 0.375, 0.8901, 0.8556], ["O", 0.8369, 0.7486, 0.4624], ["O", 0.3551, 0.1782, 0.8248], ["Si", 0.5026, 0.2055, 0.8469], ["O", 0.9127, 0.0753, 0.6755], ["O", 0.388, 0.7952, 0.6862], ["O", 0.9963, 0.2881, 0.8509], ["O", 0.2467, 0.1692, 0.3664], ["O", 0.6794, 0.0956, 0.2818], ["Zr", 0.7319, 0.2915, 0.6409], ["O", 0.5154, 0.7775, 0.5526], ["Si", 0.7446, 0.8233, 0.4497], ["O", 0.8874, 0.6946, 0.621], ["O", 0.6255, 0.8332, 0.7292], ["Zr", 0.1441, 0.4619, 0.2487], ["Zr", 0.65, 0.2244, 0.3274], ["O", 0.1508, 0.0455, 0.76], ["O", 0.5596, 0.0318, 0.7322], ["O", 0.0446, 0.5989, 0.8192], ["Si", 0.9508, 0.2533, 0.4006], ["Si", 0.1384, 0.7649, 0.8304], ["Si", 0.8867, 0.6503, 0.4335], ["O", 0.8986, 0.4655, 0.6303], ["O", 0.1228, 0.7034, 0.6525], ["O", 0.8777, 0.6899, 0.2795], ["Si", 0.2887, 0.1017, 0.3206], ["O", 0.8242, 0.4966, 0.4598], ["Si", 0.5664, 0.6764, 0.5284], ["Si", 0.0361, 0.2026, 0.8124], ["O", 0.0757, 0.4101, 0.3885], ["Zr", 0.4463, 0.3649, 0.5792], ["O", 0.8742, 0.8638, 0.7567], ["Zr", 0.4812, 0.6149, 0.2912], ["O", 0.028, 0.1672, 0.4167], ["O", 0.2557, 0.5663, 0.6318], ["O", 0.4668, 0.0541, 0.8695], ["O", 0.3886, 0.5189, 0.7021], ["O", 0.5367, 0.0289, 0.547], ["O", 0.59, 0.7118, 0.4715], ["O", 0.5947, 0.5205, 0.2729], ["O", 0.2731, 0.6811, 0.3894], ["Si", 0.9609, 0.2206, 0.7034], ["O", 0.8405, 0.6423, 0.3781], ["O", 0.8359, 0.024, 0.5837], ["Si", 0.2793, 0.1987, 0.778], ["O", 0.1991, 0.2826, 0.7973], ["Si", 0.7881, 0.9726, 0.6375], ["O", 0.7472, 0.8117, 0.6457], ["O", 0.4575, 0.5119, 0.5374], ["O", 0.3903, 0.2816, 0.737], ["Si", 0.1209, 0.0915, 0.4053], ["O", 0.6598, 0.7705, 0.8169], ["O", 0.7865, 0.2329, 0.5619], ["Si", 0.6427, 0.885, 0.8486], ["Si", 0.2665, 0.4459, 0.6628], ["Si", 0.0113, 0.9397, 0.7907], ["O", 0.6244, 0.3363, 0.6825], ["O", 0.7583, 0.4097, 0.2941], ["O", 0.6877, 0.7824, 0.3045], ["O", 0.1907, 0.102, 0.2762], ["O", 0.4566, 0.1883, 0.3121], ["O", 0.6061, 0.5351, 0.6299], ["O", 0.3373, 0.8261, 0.5966], ["Zr", 0.8833, 0.1294, 0.5222], ["Si", 0.7388, 0.6861, 0.6127], ["O", 0.5634, 0.3287, 0.887], ["O", 0.6366, 0.2471, 0.4881], ["Zr", 0.3642, 0.8537, 0.3492], ["O", 0.4695, 0.7998, 0.3046], ["O", 0.8295, 0.251, 0.7004], ["H", 0.7104, 0.4955, 0.1838], ["H", 0.945, 0.4959, 0.2005], ["H", 0.9061, 0.0059, 0.2017], ["H", 0.9175, 0.7445, 0.2503], ["H", 0.5007, 0.33, 0.9111], ["H", 0.8174, 0.924, 0.8991], ["H", 0.0712, 0.536, 0.8336], ["H", 0.9783, 0.2586, 0.8842]]}, "definitions": "The barrier for holes is the channel's valence edge less the insulator's, and that for electrons is the insulator's conduction edge less the channel's. By our own rule, the glass's valence edge passes over one filled level for every 20 anions, which in oxides usually puts it 0.2 to 0.7 eV under the highest, and with nitrogen can put it further. Its conduction edge passes over up to as many empty levels that are spread over fewer than ten atoms.", "run_times": ["r²SCAN and HSE06 on the channel in our DFT code, 2 runs (3 to 12 atoms): 8 to 30 s each on 16 vCPUs (AMD EPYC, Intel Xeon).", "melt, quench and vibrations of the glass with PET-MAD, 6 runs (111 atoms): 1,100 to 2,789 s each on 4 vCPUs (AMD EPYC, Intel Xeon).", "r²SCAN relaxation of the glass in our DFT code, 6 runs (111 atoms): 137 to 367 s each on 16 vCPUs (AMD EPYC, Intel Xeon).", "levels of the glass in our DFT code, once with HSE06 and twice with dielectric-dependent PBE0, 6 runs (111 atoms): 236 to 490 s each on 16 vCPUs (AMD EPYC, Intel Xeon).", "melt and quench of the film with PET-MAD, 16 runs (132 atoms): 725 to 1,643 s each on 4 vCPUs (AMD EPYC, Intel Xeon).", "relaxation of the sheet on the film with PET-MAD and D3, 16 runs (168 atoms): 582 to 965 s each on 4 vCPUs (AMD EPYC).", "r²SCAN+rVV10 relaxation of the stack in our DFT code, 16 runs (168 atoms): 53 to 144 s each on 16 vCPUs (AMD EPYC, Intel Xeon)."]}